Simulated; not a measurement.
{"formula": "Tl2BaGeBr6", "space_group": "P2_1/c", "property": "Bader charges", "method": {"name": "r²SCAN+rVV10, with Bader's analysis of the density", "program": "our DFT code", "known_error": "In our tests on over 100 crystals, our DFT code's and VASP's mean charges of an element differed by 0.01 e in the median, and by about 0.3 e at most, in perchlorates, where our DFT code's match a calculation with all the electrons."}, "notes": ["A Bader charge is not an oxidation state: in a salt it's usually smaller, and in an alloy it also counts how the atoms share the space.", "Our own script averages the atoms' charges, and gives any maximum of the density on a bond between two like atoms of a non-metal or metalloid to those atoms.", "The values leave out spin–orbit coupling.", "The remaining notes are on the crystal's structure and ground state.", "Without spin–orbit coupling, the gap in r²SCAN+rVV10 of a halide of Tl or Pb is typically about 10% too narrow.", "With spin–orbit coupling a gap in r²SCAN+rVV10 is usually too narrow, so it needn't be nearer the real one than the gap without."], "values": {"mean_charges_e": {"Tl": 0.69, "Ba": 1.55, "Ge": 1.04, "Br": -0.66}, "mean_basin_volumes_Å3": {"Tl": 31.7, "Ba": 27.8, "Ge": 17.5, "Br": 38.8}}, "structure": {"cell": {"a": 7.289, "b": 8.404, "c": 13.316, "beta": 123.16}, "sites": [["Tl", "4e", 0.3011, 0.1005, 0.7537], ["Ba", "2a", 0, 0, 0], ["Ge", "2d", 0.5, 0, 0.5], ["Br", "4e", 0.1294, 0.0425, 0.2681], ["Br", "4e", 0.2336, 0.6622, 0.0576], ["Br", "4e", 0.4227, 0.2012, 0.0651]], "relaxed_in": "r²SCAN+rVV10", "starting_structure": "a calculated one from the Alexandria database"}, "ground_state": {"method": "r²SCAN+rVV10", "program": "our DFT code", "energy_above_hull_meV_per_atom": 69, "magnetic_order": "none"}, "run_times": {"this_property": ["Our DFT code, r²SCAN+rVV10 single point with Bader charges (20 atoms, 60 k-points): 20 s on 16 vCPUs (Intel Xeon)."]}}